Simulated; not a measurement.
{"material": "amorphous SiO₂/largely crystalline HfO₂ with an oxide layer of 75% B and 25% Nb", "family": "dipole layers between amorphous silica and largely crystalline hafnia", "design": {"dopant": "Nb", "codopant": "B", "share": 75}, "added_cations_1e14_per_cm2": {"B": 5.44, "Nb": 1.81}, "method": "Learned potentials made this structure. NEP89 quenched the two films, and PET-MAD relaxed them, and then, with every mass set to 25 u, melted the middle of the stack at 5000 K, held it at 3200 K for 4.5 ps, cooled it to 1400 K in 9 ps and then to 100 K, and relaxed it. r²SCAN at 500 eV (PAW, Γ point, dipole correction) then relaxed it for up to 12 steps, towards 0.12 eV/Å. Atoms tagged 0 stayed where the potentials put them, and those tagged 2 moved as one body. The undoped stacks' and crystalline oxides' values were calculated beforehand in the DFT code, with the same PAW files. A threshold shift is the vacuum step of a blank, which is the same stack with a layer of HfO₂, less this stack's.", "check_against_measurements": "This method missed its check: for six elements, differences between mean shifts were 0.32 V off, where 0.25 was allowed and predicting no change gives 0.44. That supports a large change's direction, and not its size. The other quantities are unchecked. No measured shift was compared for B. No measured shift was compared for Nb.", "limits": "There is no silicon channel, gate metal or fixed charge, and the layer was put at the interface by hand. The potentials have no explicit long-range electrostatics. PET-MAD's energies favour large dipoles more than r²SCAN's do, so it probably exaggerates differences between layers. The slab's free faces can set its gap. The melt's height is fixed by an assumed volume for each oxide, which the added thickness mostly repeats.", "note": "This is one small glass. Its step scatters from glass to glass by 0.6 to 1.2 V, depending on the layer, so only the mean of many is a prediction. A state's shares are as the DFT code divides it among the atoms, and another division would give other shares.", "zero_of_the_shifts": "The blank only adds HfO₂ to HfO₂, which should shift nothing, yet its vacuum step lies 0.26 ± 0.05 V from that of the stack with no layer, for an unknown cause. So the zero of these shifts is unsure by about that much, and those from the blank were mostly more negative than the measured ones. This layer's mean shift is negative from the blank and positive from the stack with no layer, so the calculation doesn't show which way it moves a threshold.", "threshold_shift_of_all_cells_V": {"mean": -0.099, "standard_error": 0.079, "cells": 126, "mean_from_the_stack_with_no_layer": 0.168}, "r2SCAN": {"vacuum_step_hafnia_less_silica_eV": -0.945, "slab_gap_eV": 3.256, "highest_filled_state_shares": {"O": 0.96, "Si": 0.0, "Hf": 0.04, "B": 0.0, "Nb": 0.0}, "lowest_empty_state_shares": {"O": 0.32, "Si": 0.02, "Hf": 0.04, "B": 0.0, "Nb": 0.63}, "threshold_shift_V": -0.896, "largest_force_left_eV_per_angstrom": 0.064, "dopants": {"B": {"effective_coordination_number": 2.96, "oxygen_bond_angstrom": 1.367, "share_of_its_oxygens_on_Si": 0.33, "share_of_its_oxygens_on_Hf": 0.61}, "Nb": {"effective_coordination_number": 3.99, "oxygen_bond_angstrom": 1.872, "share_of_its_oxygens_on_Si": 0.44, "share_of_its_oxygens_on_Hf": 0.44}}, "Si_O_Si_bridges": 41, "oxygens_on_one_Si": 14, "O_O_bonds": 0}, "structure_from_the_learned_potentials": {"cell_angstrom": [10.5, 10.5, 29.0], "elements": "O Si O Si O O Si Si O Si O Si O O O O Si O O O O Si Si O O O Si O O O O O Si O O O O Si O O O O Si O O Si Si Si O O O Si O O Si O O O O O O Si Si O O O O O Si Si Si Si O Hf O O Hf O O O Hf Hf O O O Hf O Hf O Hf O O Hf O O O O Hf O O O O O Hf Hf O O Hf Hf O O Hf Hf O Hf O O Hf O O O O O O O O Hf O Hf O Hf O O O O O O Hf O O O Hf Hf Hf B O O B O O O B O B O O O B O Nb O O B Nb O O", "tags": "0011100001111100010101111001100101010111011010111111001101100000000000111122222221121211112122221211111121212222222221211112222111221212111121111111111111111111111111", "positions_angstrom": [[10.264, 2.8, 5.359], [2.263, 7.018, 6.903], [8.104, 3.507, 16.415], [5.952, 9.51, 12.462], [4.047, 9.045, 9.756], [3.798, 2.827, 8.148], [10.419, 5.594, 7.398], [8.931, 3.667, 5.867], [3.517, 6.931, 5.9], [3.011, 7.272, 16.914], [4.643, 1.189, 10.038], [3.856, 2.568, 9.711], [0.124, 5.391, 12.354], [3.436, 8.624, 16.202], [2.628, 7.058, 8.484], [5.298, 7.05, 7.724], [6.586, 6.3, 8.316], [6.487, 8.03, 12.815], [7.691, 7.498, 8.381], [9.101, 6.654, 10.638], [1.378, 5.684, 6.72], [9.864, 1.542, 11.124], [3.278, 0.133, 13.476], [9.27, 2.335, 9.835], [0.334, 0.28, 10.803], [4.754, 1.205, 6.207], [3.985, 2.627, 6.544], [6.247, 9.805, 10.881], [0.348, 2.434, 12.038], [5.816, 10.239, 8.177], [1.142, 0.468, 5.989], [0.694, 9.317, 16.29], [9.658, 3.0, 8.429], [2.807, 1.466, 12.698], [2.437, 2.69, 5.995], [2.138, 4.119, 12.461], [10.167, 6.987, 8.175], [9.566, 6.59, 12.2], [4.509, 3.916, 10.269], [4.339, 9.722, 12.662], [7.506, 3.908, 5.081], [1.636, 8.425, 10.459], [5.192, 10.191, 9.706], [3.308, 9.922, 7.299], [8.569, 1.186, 12.004], [5.055, 7.336, 6.137], [0.552, 9.501, 9.852], [9.077, 7.502, 9.254], [6.216, 5.823, 9.812], [6.759, 0.046, 13.426], [9.527, 8.974, 9.685], [4.917, 5.407, 10.695], [1.452, 8.335, 6.395], [1.031, 9.946, 8.395], [3.04, 7.787, 9.865], [2.38, 2.47, 10.358], [5.306, 8.948, 5.913], [3.773, 6.573, 10.669], [9.446, 7.69, 15.236], [5.923, 6.235, 5.271], [10.247, 4.506, 8.581], [1.723, 9.815, 6.974], [6.281, 4.722, 5.842], [6.855, 5.044, 7.332], [4.933, 3.802, 5.914], [8.547, 2.899, 7.25], [9.44, 5.187, 6.177], [0.447, 2.175, 7.844], [0.943, 2.064, 6.274], [4.836, 10.209, 6.871], [1.955, 2.604, 11.911], [8.178, 0.811, 13.522], [6.119, 5.26, 17.873], [2.532, 1.191, 19.82], [0.553, 6.468, 23.855], [0.548, 8.909, 23.917], [9.302, 2.522, 23.494], [2.298, 6.517, 21.897], [4.048, 6.466, 23.854], [2.3, 1.269, 21.913], [2.299, 7.763, 23.486], [1.91, 4.074, 16.027], [1.254, 2.622, 19.317], [9.299, 9.242, 22.104], [4.153, 10.478, 20.245], [5.802, 2.521, 23.494], [4.069, 2.485, 19.893], [4.666, 4.147, 18.95], [0.612, 7.912, 20.184], [0.557, 9.234, 18.604], [5.796, 6.521, 21.896], [9.482, 3.098, 19.065], [0.552, 5.104, 22.379], [2.3, 3.987, 22.097], [7.55, 8.91, 23.919], [0.55, 3.666, 23.913], [8.046, 9.769, 16.619], [9.299, 7.765, 23.487], [7.501, 0.227, 20.325], [4.023, 0.54, 14.874], [2.267, 1.953, 16.051], [0.571, 4.025, 17.518], [3.661, 3.734, 17.353], [7.907, 4.219, 18.24], [4.05, 10.356, 22.395], [0.465, 0.114, 20.218], [9.302, 6.517, 21.9], [2.068, 6.518, 19.886], [7.551, 10.357, 22.397], [5.801, 3.992, 22.1], [7.551, 1.224, 23.872], [2.3, 2.519, 23.495], [0.55, 10.356, 22.396], [9.304, 3.987, 22.095], [7.553, 5.104, 22.376], [0.553, 1.222, 23.871], [4.048, 8.908, 23.915], [9.164, 1.186, 19.766], [4.051, 1.222, 23.87], [7.633, 1.149, 18.115], [2.008, 7.654, 18.186], [6.165, 2.763, 15.31], [3.747, 5.381, 20.192], [5.801, 9.246, 22.107], [7.553, 3.666, 23.91], [5.8, 1.273, 21.913], [5.799, 7.764, 23.486], [10.358, 7.937, 12.762], [9.374, 6.59, 19.802], [1.916, 9.872, 14.063], [4.05, 5.103, 22.378], [2.299, 9.242, 22.104], [7.892, 5.302, 20.168], [9.301, 1.268, 21.914], [9.162, 8.312, 18.645], [7.548, 6.469, 23.85], [2.156, 10.47, 18.212], [2.44, 10.378, 16.202], [0.516, 5.341, 20.115], [4.838, 1.145, 17.635], [4.049, 3.665, 23.911], [4.424, 2.251, 16.039], [8.311, 7.794, 16.887], [5.741, 1.145, 19.468], [1.0, 4.656, 13.11], [6.392, 7.494, 17.108], [6.304, 6.314, 14.471], [8.401, 0.228, 17.477], [0.82, 4.388, 14.411], [3.774, 4.0, 14.836], [8.213, 6.397, 13.076], [7.512, 2.786, 15.438], [4.273, 6.604, 17.747], [5.629, 6.499, 17.542], [5.354, 5.157, 12.227], [2.288, 6.063, 16.181], [8.873, 5.98, 17.853], [7.006, 6.919, 13.448], [9.383, 10.289, 14.024], [4.609, 5.474, 13.934], [6.433, 3.103, 19.22], [3.456, 6.719, 13.719], [0.334, 3.296, 18.611], [0.035, 8.925, 14.392], [8.27, 2.035, 14.547], [9.732, 0.286, 18.0]]}, "structure_after_r2SCAN": {"cell_angstrom": [10.5, 10.5, 29.0], "elements": "O Si O Si O O Si Si O Si O Si O O O O Si O O O O Si Si O O O Si O O O O O Si O O O O Si O O O O Si O O Si Si Si O O O Si O O Si O O O O O O Si Si O O O O O Si Si Si Si O Hf O O Hf O O O Hf Hf O O O Hf O Hf O Hf O O Hf O O O O Hf O O O O O Hf Hf O O Hf Hf O O Hf Hf O Hf O O Hf O O O O O O O O Hf O Hf O Hf O O O O O O Hf O O O Hf Hf Hf B O O B O O O B O B O O O B O Nb O O B Nb O O", "tags": "0011100001111100010101111001100101010111011010111111001101100000000000111122222221121211112122221211111121212222222221211112222111221212111121111111111111111111111111", "positions_angstrom": [[10.264, 2.8, 5.359], [2.263, 7.018, 6.903], [8.011, 3.769, 16.437], [5.928, 9.68, 12.51], [4.063, 9.029, 9.768], [3.798, 2.827, 8.148], [10.419, 5.594, 7.398], [8.931, 3.667, 5.867], [3.517, 6.931, 5.9], [2.911, 7.568, 16.982], [4.547, 1.186, 10.023], [3.832, 2.604, 9.717], [0.096, 5.548, 12.379], [3.356, 8.931, 16.303], [2.628, 7.058, 8.484], [5.298, 7.05, 7.724], [6.586, 6.3, 8.316], [6.484, 8.212, 12.864], [7.691, 7.498, 8.381], [9.083, 6.751, 10.668], [1.378, 5.684, 6.72], [9.855, 1.59, 11.141], [3.246, 0.319, 13.538], [9.261, 2.34, 9.83], [0.308, 0.311, 10.818], [4.754, 1.205, 6.207], [3.985, 2.627, 6.544], [6.21, 9.92, 10.917], [0.334, 2.506, 12.034], [5.816, 10.239, 8.177], [1.142, 0.468, 5.989], [0.598, 9.592, 16.337], [9.658, 3.0, 8.429], [2.814, 1.63, 12.699], [2.437, 2.69, 5.995], [2.086, 4.245, 12.468], [10.167, 6.987, 8.175], [9.533, 6.741, 12.239], [4.55, 3.911, 10.301], [4.322, 9.898, 12.752], [7.506, 3.908, 5.081], [1.629, 8.449, 10.456], [5.166, 10.216, 9.706], [3.308, 9.922, 7.299], [8.556, 1.315, 12.044], [5.055, 7.336, 6.137], [0.544, 9.533, 9.858], [9.08, 7.532, 9.248], [6.208, 5.835, 9.815], [6.725, 0.235, 13.461], [9.523, 9.015, 9.648], [4.918, 5.42, 10.713], [1.452, 8.335, 6.395], [1.031, 9.946, 8.395], [3.03, 7.79, 9.868], [2.347, 2.596, 10.352], [5.306, 8.948, 5.913], [3.753, 6.563, 10.662], [9.347, 7.941, 15.306], [5.923, 6.235, 5.271], [10.247, 4.506, 8.581], [1.723, 9.815, 6.974], [6.281, 4.722, 5.842], [6.855, 5.044, 7.332], [4.933, 3.802, 5.914], [8.547, 2.899, 7.25], [9.44, 5.187, 6.177], [0.447, 2.175, 7.844], [0.943, 2.064, 6.274], [4.836, 10.209, 6.871], [1.929, 2.736, 11.907], [8.14, 1.006, 13.571], [6.018, 5.561, 17.896], [2.418, 1.501, 19.887], [0.434, 6.81, 23.925], [0.429, 9.252, 23.986], [9.183, 2.864, 23.564], [2.18, 6.86, 21.966], [3.929, 6.809, 23.923], [2.181, 1.612, 21.982], [2.18, 8.106, 23.555], [1.851, 4.361, 16.085], [1.125, 2.92, 19.399], [9.18, 9.584, 22.173], [4.047, 10.809, 20.31], [5.682, 2.864, 23.564], [3.954, 2.802, 19.929], [4.562, 4.471, 19.013], [0.507, 8.23, 20.254], [0.447, 9.537, 18.677], [5.677, 6.864, 21.966], [9.381, 3.434, 19.1], [0.433, 5.447, 22.448], [2.18, 4.33, 22.167], [7.431, 9.252, 23.988], [0.431, 4.009, 23.983], [7.962, 10.072, 16.695], [9.18, 8.108, 23.557], [7.408, 0.563, 20.39], [3.935, 0.799, 14.939], [2.199, 2.24, 16.123], [0.523, 4.353, 17.59], [3.603, 4.028, 17.399], [7.799, 4.52, 18.255], [3.931, 10.699, 22.464], [0.352, 0.425, 20.291], [9.183, 6.86, 21.969], [1.955, 6.831, 19.959], [7.432, 10.7, 22.467], [5.682, 4.335, 22.169], [7.432, 1.567, 23.941], [2.181, 2.862, 23.564], [0.431, 10.699, 22.465], [9.184, 4.33, 22.165], [7.434, 5.446, 22.446], [0.434, 1.565, 23.941], [3.929, 9.25, 23.985], [9.076, 1.523, 19.832], [3.932, 1.564, 23.94], [7.55, 1.474, 18.176], [1.872, 7.926, 18.228], [6.087, 3.038, 15.307], [3.621, 5.679, 20.261], [5.682, 9.588, 22.177], [7.434, 4.009, 23.979], [5.681, 1.616, 21.982], [5.68, 8.107, 23.555], [10.287, 8.102, 12.822], [9.253, 6.9, 19.871], [1.867, 10.077, 14.099], [3.93, 5.446, 22.448], [2.18, 9.585, 22.174], [7.769, 5.626, 20.22], [9.182, 1.611, 21.983], [9.057, 8.616, 18.701], [7.429, 6.812, 23.919], [2.048, 10.765, 18.279], [2.331, 10.664, 16.268], [0.402, 5.661, 20.185], [4.762, 1.441, 17.695], [3.93, 4.007, 23.98], [4.36, 2.517, 16.083], [8.2, 8.095, 16.95], [5.641, 1.467, 19.536], [0.971, 4.81, 13.128], [6.276, 7.81, 17.166], [6.268, 6.503, 14.512], [8.314, 0.54, 17.548], [0.796, 4.578, 14.438], [3.695, 4.234, 14.888], [8.176, 6.543, 13.106], [7.436, 3.035, 15.453], [4.164, 6.903, 17.834], [5.522, 6.806, 17.598], [5.345, 5.238, 12.258], [2.233, 6.364, 16.192], [8.76, 6.283, 17.907], [6.988, 7.094, 13.493], [9.342, 10.495, 14.099], [4.598, 5.637, 13.95], [6.328, 3.426, 19.278], [3.449, 6.866, 13.668], [0.238, 3.626, 18.676], [-0.018, 9.115, 14.446], [8.188, 2.251, 14.576], [9.639, 0.592, 18.077]]}, "run_times": ["melt and quench of 2 cells with the learned potential PET-MAD, 64 runs (166 atoms): 2,622 to 7,358 s each on 4 vCPUs (AMD EPYC, Intel Xeon).", "r²SCAN relaxation, 128 runs (166 atoms): 108 to 1,376 s each on 16 vCPUs (AMD EPYC, Intel Xeon).", "HSE06 single point, 4 runs (166 atoms): 600 to 848 s each on 16 vCPUs (AMD EPYC, Intel Xeon)."]}